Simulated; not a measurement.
{"formula": "SiO2", "space_group": "C2/m", "property": "surface energy and band edges", "of": {"face": "(1 1 0)", "terminations": ["O, with O at 0.21 Å and Si at 0.81 Å beneath it as cut", "O, with Si at 0.60 Å beneath it as cut"]}, "method": {"name": "r²SCAN on a slab", "program": "dft"}, "notes": ["The cut breaks 3.7 Si–O (1.60 to 1.61 Å) bonds per nm², for the two new faces together.", "The slab's two sides differ, so its energy and stress are their means, and any pair of numbers is in the order of the terminations.", "The slab is bare and stoichiometric. A learned potential (PET-OMat) chose its cut and starting positions, from which r²SCAN relaxed it, with its middle held.", "The remaining notes are on the crystal's structure and ground state.", "A real form can lie above another if it is made at high pressure or temperature. DFT can also misrank two forms, as r²SCAN puts rutile above anatase, and hcp Co above bcc.", "The gap in r²SCAN is typically 20 to 30% too narrow, by our tests."], "caution": "Some of these results are doubtful; see the notes after them.", "values": {"mean_surface_energy_J_per_m2": null, "ionisation_energy_eV": null, "electron_affinity_eV": null}, "structure": {"cell": {"a": 10.447, "b": 15.105, "c": 8.938, "beta": 105.59}, "sites": [["Si", "8j", 0.0976, 0.1023, 0.3108], ["Si", "8j", 0.148, 0.2557, 0.1051], ["Si", "8j", 0.1958, 0.1025, 0.6702], ["O", "4e", 0.25, 0.25, 0], ["O", "4g", 0, 0.2745, 0], ["O", "4i", 0.1197, 0, 0.2728], ["O", "4i", 0.2373, 0, 0.7037], ["O", "8j", 0.0591, 0.122, 0.7166], ["O", "8j", 0.1541, 0.163, 0.1961], ["O", "8j", 0.1761, 0.1241, 0.4886], ["O", "8j", 0.1886, 0.3358, 0.228]], "relaxed_in": "r²SCAN", "starting_structure": "a measured one from the Crystallography Open Database", "slab": {"atoms": 108, "thickness_A": 25.1, "surface_cell": {"a": 8.94, "b": 9.18, "gamma": 81.2}}}, "ground_state": {"method": "r²SCAN", "program": "dft", "energy_above_hull_meV_per_atom": 21, "magnetic_order": "none"}, "notes_on_the_results": {"notes": ["More than 3.5 Å below the face, neighbouring atoms move 0.5 Å against each other as the slab relaxes, so it may no longer be a piece of this crystal. So its figures are unreliable, and none is given as a value.", "The remaining notes are on the crystal's structure and ground state.", "The crystal lies 21 meV per atom above another structure of this formula, a measured one (COD 9005017) in space group P3_221."], "on_the_method": {"known_error": "None applies, since it gives no value."}}, "run_times": {"this_property": ["The learned potential PET-OMat, first guess at the structure, which DFT may not use (36 atoms): 13 s on 4 vCPUs (Intel Xeon).", "The learned potential PET-OMat, screening and relaxations of candidate slabs, 4 runs (at most 128 atoms): from 2.0 min (1 face) to 19 min (14 faces) on 16 vCPUs, summing to 27 min.", "r²SCAN single point, 17 runs: from 6 s (36 atoms, 3×3×3 k-mesh) to 5.8 min (144 atoms, 28 k-points, cell with vacuum) on 16 vCPUs, summing to 29 min.", "r²SCAN relaxation in a fixed cell, 7 runs (cell with vacuum): from 57 s (108 atoms, 4 k-points, 9 steps) to 8.2 min (108 atoms, 20 k-points, 17 steps) on 16 vCPUs, summing to 19 min.", "r²SCAN single point with band energies, 3 runs (cell with vacuum): from 64 s (108 atoms, 9 k-points, bands at 10 k-points) to 5.0 min (108 atoms, 42 k-points, bands at 17 k-points) on 16 vCPUs (AMD EPYC), summing to 9.0 min.", "r²SCAN single point with band energies, 2 runs (36 atoms, bands at 1 k-point): 19 s (8 k-points) and 24 s (12 k-points) on 4 vCPUs (Intel Xeon).", "HSE06 single point with band energies (36 atoms, 8 k-points, bands at 1 k-point): 14 s on 16 vCPUs (AMD EPYC).", "HSE06 single point (72 atoms, 4 k-points, cell with vacuum): 50 s on 16 vCPUs (AMD EPYC).", "Together these used 23 vCPU-hours.", "These runs were for 4 cuts of its faces together."]}}